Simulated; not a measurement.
{"formula": "CuAl3As2Se2", "space_group": "P-4m2", "property": "electronic permittivity and Born charges", "method": {"name": "HSE06 perturbation theory, with the ions held, on the structure from r²SCAN", "program": "dft", "known_error": "In our tests of HSE06 on 19 crystals without moments, the electronic permittivity was typically 2% from the measured one, and at worst 35% too low."}, "notes": ["Those differ slightly, which adds to the error of any difference between the runs, and can by itself fail a check.", "The indices and the reflectance, at normal incidence, hold well below the gap and above the vibrations, and the polarisability is by Clausius and Mossotti's relation. A single permittivity is a mean over directions, and the single index and the reflectance follow from the mean electronic permittivity. The principal indices are listed lowest first, and the birefringence is their spread.", "Tensors have x along a and y in the plane of a and b, and a Born tensor is that of the atom at its site's listed position, with a row for each direction of the field. An element's sites are numbered in the structure's order.", "The structure's stability wasn't tested in HSE06.", "The remaining notes are on the crystal's structure and ground state.", "r²SCAN puts Cu's and Ag's filled d levels too high, so such a compound's gap is typically 0.6 to 1.1 eV too narrow, and can close."], "caution": "Some of these results are doubtful; see the notes after them.", "structure": {"cell": {"a": 3.972, "c": 11.271}, "sites": [["Cu", "1a", 0, 0, 0], ["Al", "1d", 0, 0, 0.5], ["Al", "2f", 0.5, 0.5, 0.2469], ["As", "2g", 0, 0.5, 0.3728], ["Se", "2g", 0, 0.5, 0.8779]], "relaxed_in": "r²SCAN", "starting_structure": "a calculated one, made by putting other elements into a structure from the Materials Project or the Crystallography Open Database and relaxing it with the learned potential PET-OMat"}, "values": {"electronic_permittivity": 7.19, "refractive_index": 2.68, "principal_refractive_indices": [2.679, 2.679, 2.686], "birefringence": 0.008, "reflectance_below_the_gap": 0.209, "electronic_polarisability_Å3_per_formula_unit": 28.6, "electronic_permittivity_tensor": [[7.18, 0, 0], [0, 7.18, 0], [0, 0, 7.22]], "born_charges_e": [{"site": "Cu", "mean": 0.85, "tensor": [[0.79, 0, 0], [0, 0.79, 0], [0, 0, 0.97]]}, {"site": "Al1", "mean": 2.02, "tensor": [[2.08, 0, 0], [0, 2.08, 0], [0, 0, 1.92]]}, {"site": "Al2", "mean": 2.37, "tensor": [[2.4, 0, 0], [0, 2.51, 0], [0, 0, 2.21]]}, {"site": "As", "mean": -2.01, "tensor": [[-2.17, 0, 0], [0, -1.96, 0], [0, 0, -1.91]]}, {"site": "Se", "mean": -1.8, "tensor": [[-2.34, 0, 0], [0, -1.31, 0], [0, 0, -1.75]]}]}, "ground_state": {"method": "r²SCAN", "program": "dft", "energy_above_hull_meV_per_atom": 10, "magnetic_order": "none"}, "notes_on_the_results": {"notes": ["Where the gap without exact exchange is narrow or closed, as it is here, HSE06's electronic permittivity can be far off."]}, "run_times": {"this_property": ["HSE06 single point (8 atoms, 50 k-points): 12 s on 16 vCPUs (AMD EPYC).", "HSE06 DFPT permittivity and Born charges with their ground state (8 atoms, 50 k-points): 4.5 min on 16 vCPUs (AMD EPYC).", "HSE06 DFPT permittivity and Born charges with their ground state (8 atoms, 243 k-points, 400-point k-mesh for the field's response in a reduced basis, 18-point k-mesh for the exact exchange in that response): 10 min on 32 vCPUs (AMD EPYC).", "r²SCAN DFPT permittivity and Born charges with their ground state (8 atoms, 50 k-points): 58 s on 4 vCPUs (AMD EPYC).", "r²SCAN DFPT permittivity and Born charges with their ground state (8 atoms, 128 k-points, 128-point k-mesh for the density and further k-points of its own for the field's response): 95 s on 4 vCPUs (Intel Xeon 6975P-C).", "Together these used 7.0 vCPU-hours."]}}